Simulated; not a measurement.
{"formula": "V6FePt", "space_group": "Pm-3", "property": "orbital make-up of the electronic states", "method": {"name": "r²SCAN, with Löwdin's projections of the states", "program": "our DFT code", "known_error": "In our tests on 61 crystals, our DFT code and VASP agreed within 0.05 eV on a centre and 1 point on a share nine times in ten, but another choice of orbitals often changes a share by 10 to 60% of itself, and typically moves a centre by 0.1 eV, or by 0.3 for an early metal's d and 0.7 for a metal's p."}, "notes": ["Our DFT code projects the states on free atoms' orbitals, made orthogonal by Löwdin's method, and our own script averages over energy, so counts and shares are approximate.", "A shell's centre is the mean energy of the middle 80% of its filled states, over all its element's atoms, and its marks are the means around their 10% and 90% points. Its count includes its share of the bonds, so a formally empty shell has one too.", "Energies are from the Fermi level, and states are counted down to −12 eV, or −17 for V 3d. A shell may have gaps between its marks, so its centre is a mean and needn't be a level. Weight in a distant band can pull a mark far out, and the centre too.", "Densities of states are of both spins, and are converged to about 5%, except beside narrow peaks and in dips. Those at the Fermi level are averaged over about 0.1 eV, so beside a steep edge they take in its tail.", "The rest of the states lies in shells that aren't named, such as most elements' outer s, or in no orbital, as between the atoms. Most metals' empty p shells aren't projected on, so their neighbours' counts and shares take in part of that weight.", "These states are calculated without spin–orbit coupling, which would split Pt 5d.", "The remaining notes are on the crystal's structure and ground state.", "r²SCAN puts the magnetic metals Cr, Fe and Co too low in energy beside many of their compounds, so one that has been made can seem unstable, most of all where that element is among its competing phases.", "r²SCAN can give a metal moments that are too large, or that the real one lacks, and can choose the wrong order."], "values": {"filled_shells": {"V 3d": {"electrons_per_atom": 4.0, "centre_eV": -1.77, "lower_mark_eV": -4.3, "upper_mark_eV": -0.5}, "Fe 3d": {"electrons_per_atom": 6.7, "centre_eV": -2.5, "lower_mark_eV": -3.6, "upper_mark_eV": -0.8}, "Pt 5d": {"electrons_per_atom": 8.7, "centre_eV": -5.09, "lower_mark_eV": -5.6, "upper_mark_eV": -3.2}}, "states_at_the_fermi_level_per_eV_per_atom": 0.65, "mean_states_per_eV_per_atom_in_ranges_from_the_fermi_level": {"−1.5 to 0 eV": 1.22, "−0.3 to 0 eV": 0.63, "0 to 0.3 eV": 1.01, "0 to 1.5 eV": 1.07}, "shares_at_the_fermi_level_percent": {"V 3d": 79, "Fe 3d": 9, "Pt 5d": 3, "the rest": 9}, "states_at_the_fermi_level_per_eV_per_atom_of_its_element": {"V 3d": 0.68, "Fe 3d": 0.47, "Pt 5d": 0.16}}, "structure": {"cell": {"a": 4.722}, "sites": [["V", "6f", 0.2445, 0, 0.5], ["Fe", "1a", 0, 0, 0], ["Pt", "1b", 0.5, 0.5, 0.5]], "relaxed_in": "r²SCAN", "starting_structure": "a guess, made by putting other elements into another crystal's structure, and relaxing or resizing it with learned potentials"}, "ground_state": {"method": "r²SCAN", "program": "our DFT code", "energy_above_hull_meV_per_atom": 15, "magnetic_order": "antiferromagnetic"}, "notes_on_the_results": {"notes": ["Within 1.5 eV of the Fermi level the density of states, per eV and atom and averaged over about 0.1 eV, is highest (2.05) at −1.25 eV. It stays above half of that from −1.88 to −0.73 eV, which reaches beyond those 1.5 eV. Within 1.5 eV of the Fermi level it is lowest (0.61) at −0.10 eV."]}, "run_times": {"this_property": ["Our DFT code, r²SCAN single point with density of states (16 atoms, 7×7×7 k-mesh, 12×12×12 k-mesh for the density of states, spin-polarised): 33 s on 16 vCPUs (AMD EPYC)."]}}